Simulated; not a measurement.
{"formula": "Hg2BeTe3", "space_group": "Cmc2_1", "property": "surface energy and band edges", "of": {"face": "(0 1 0)", "termination": "Te, with Be at 0.17 Å beneath it as cut"}, "method": {"name": "r²SCAN+rVV10 on a slab, with HSE06 for the band edges that are marked so", "program": "dft", "known_error": "In our tests on ten faces, ionisation energies were on average 0.4 eV off in HSE06 and 0.8 in r²SCAN, and up to 1.1 and 1.7 too low (MgO), and seven faces' affinities 0.3 and 0.4 eV off on average, and up to 0.9 and 1.2; the surface energy is untested."}, "notes": ["The cut breaks 4.2 Hg–Te (2.82 Å) and 2.1 Be–Te (2.44 Å) bonds per nm², for the two new faces together.", "The slab is bare and stoichiometric. A learned potential (PET-OMat) chose its cut and starting positions, from which r²SCAN+rVV10 relaxed it, with its middle held. A reconstruction may have been missed.", "The remaining notes are on the crystal's structure and ground state.", "Without spin–orbit coupling, a narrow gap in r²SCAN+rVV10 of a compound of Sb, Te, Hg or Tl can be too wide as well as too narrow.", "With spin–orbit coupling a gap in r²SCAN+rVV10 is usually too narrow, so it needn't be nearer the real one than the gap without."], "values": {"surface_energy_J_per_m2": 0.3, "ionisation_energy_eV": 5.15, "electron_affinity_eV": 4.34, "ionisation_energy_hse06_eV": 5.35, "electron_affinity_hse06_eV": 4.13, "gap_at_face_eV": 0.81, "tensile_surface_stress_averaged_over_directions_N_per_m": 0.1, "outer_atoms_move_out_from_slab_middle_A": {"Te": 0.11}}, "structure": {"cell": {"a": 13.102, "b": 7.596, "c": 7.195}, "sites": [["Hg", "8b", 0.1584, 0.1696, 0], ["Be", "4a", 0, 0.3459, 0.494], ["Te", "4a", 0, 0.3686, 0.8377], ["Te", "8b", 0.1506, 0.1866, 0.391]], "relaxed_in": "r²SCAN+rVV10", "starting_structure": "a calculated one from the Open Quantum Materials Database", "slab": {"atoms": 60, "thickness_A": 19.0, "surface_cell": {"a": 7.19, "b": 13.1, "gamma": 90.0}}}, "ground_state": {"method": "r²SCAN+rVV10", "program": "dft", "energy_above_hull_meV_per_atom": 13, "magnetic_order": "none"}, "notes_on_the_results": {"notes": ["The values leave out spin–orbit coupling, which takes the crystal's gap from 0.81 to 0.56 eV, and can move both band edges."]}, "run_times": {"this_property": ["The learned potential PET-OMat, first guess at the structure, which DFT may not use (12 atoms): 10 s on 4 vCPUs (AMD EPYC).", "The learned potential PET-OMat, screening and relaxations of candidate slabs, 3 runs (at most 128 atoms): from 80 s (1 face) to 6.6 min (12 faces) on 16 vCPUs (AMD EPYC), summing to 9.4 min.", "r²SCAN+rVV10 relaxation in a fixed cell, 8 runs (cell with vacuum): from 45 s (24 atoms, 12 k-points, 6 steps) to 2.1 min (60 atoms, 8 k-points, 6 steps) on 16 vCPUs, summing to 9.1 min.", "r²SCAN+rVV10 single point, 12 runs (cell with vacuum): from 16 s (24 atoms, 9 k-points) to 1.7 min (60 atoms, 12 k-points) on 16 vCPUs, summing to 7.2 min.", "r²SCAN+rVV10 single point, 4 runs: from 36 s (12 atoms, 108 k-points) to 50 s (24 atoms, 9 k-points, cell with vacuum) on 4 vCPUs (AMD EPYC), summing to 3.0 min.", "r²SCAN+rVV10 single point with band energies, 4 runs (cell with vacuum): from 61 s (36 atoms, 16 k-points, bands at 16 k-points) to 2.4 min (60 atoms, 12 k-points, bands at 14 k-points) on 16 vCPUs (AMD EPYC), summing to 6.1 min.", "r²SCAN+rVV10 single point with band energies, 2 runs (12 atoms, bands at 1 k-point): 21 s (48 k-points) and 23 s (64 k-points) on 4 vCPUs (AMD EPYC).", "HSE06 single point with band energies (12 atoms, 48 k-points, bands at 1 k-point): 55 s on 16 vCPUs (AMD EPYC).", "HSE06 single point, 4 runs (cell with vacuum): from 10 min (24 atoms, 9 k-points) to 26 min (36 atoms, 6 k-points) on 16 vCPUs, summing to 61 min.", "Together these used 25 vCPU-hours.", "These runs were for 4 cuts of its faces together."]}}